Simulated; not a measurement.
{"formula": "CoAl3", "space_group": "P4_2/mnm", "property": "optical response and colour of a metal", "method": {"name": "r²SCAN", "program": "dft", "known_error": "In our tests on 21 metals, its reflectance near 633 nm missed the measured one by 4 percentage points in the median, but by 19 to 28 in copper, TiN and AuAl₂, and in an earlier test by 38 in VN."}, "notes": ["The spectrum is that of independent particles, without local fields or spin–orbit coupling. The free electrons' damping isn't calculated, but taken as 0.1 eV. The transitions between bands are smeared by 0.1 eV, and their lifetimes, which would smooth peaks and dips, are left out.", "A reflectance is a flat surface's at normal incidence, and the colour is that of its mirror reflection in daylight. They and ε are means over polarisations. The film is free-standing and has that mean ε, and the sunlight is AM1.5G. The sphere is far smaller than the wavelength, and a value for a range is a mean over photon energy. The dip is the lowest clear local minimum from 390 to 750 nm, and its place is only rough.", "The lowest plasmon is taken as the first energy at which ε₁ rises through zero with an ε₂ under 2, or under 5 if that zero is sharp. The strongest peak of energy loss can lie far higher. Over 8 eV ε₁ often grazes zero, so the plasmon can be many eV wide, and another zero could have counted. Its energy hasn't been tested against measurement.", "The remaining notes are on the crystal's structure and ground state.", "r²SCAN puts the magnetic metals Cr, Fe and Co too low in energy beside many of their compounds, so one that has been made can seem unstable, most of all where that element is among its competing phases."], "caution": "The crystal's structure or ground state is in some doubt; see the notes after the results.", "structure": {"cell": {"a": 6.215, "c": 6.196}, "sites": [["Co", "4f", 0.1496, 0.1496, 0], ["Al", "4c", 0, 0.5, 0], ["Al", "8j", 0.3455, 0.3455, 0.2551]], "relaxed_in": "r²SCAN", "starting_structure": "a calculated one from the Alexandria database"}, "values": {"unscreened_plasma_energy_of_free_electrons_eV": 2.54, "least_unscreened_plasma_energy_over_polarisations_eV": 2.33, "polarisation_of_plasmon_and_onset": "across c", "lowest_plasmon_eV": 17.38, "interband_onset_eV": null, "reflectance_percent": {"450 nm": 47, "550 nm": 48, "633 nm": 46, "650 nm": 47}, "permittivity_at_633_nm": {"ε1": 9.1, "ε2": 17}, "dip_in_reflectance": {"wavelength_nm": 600, "reflectance_percent": 45}, "interband_ε2": {"0.5 eV": 34, "0.75 eV": 43, "1 eV": 31, "1.25 eV": 25, "1.5 eV": 20, "2 eV": 17, "3 eV": 18, "5 eV": 10}, "colour_CIELAB": {"L*": 74, "a*": -2, "b*": 0, "C*": 2}, "sunlight_absorbed_by_an_opaque_piece_percent": 48, "daylight_through_a_10_nm_film_percent": 23, "width_of_hyperbolic_range_eV": 0.0, "absorption_of_a_small_sphere_in_water_um2_per_um3": {"400 to 700 nm": 10, "700 to 1350 nm": 4.7}, "mean_interband_ε2_from_800_to_2500_nm": 31}, "ground_state": {"method": "r²SCAN", "program": "dft", "energy_above_hull_meV_per_atom": 34, "magnetic_order": "none"}, "notes_on_the_results": {"notes": ["The free electrons' plasma energy is 2.54 eV (2.6 across c and 2.3 along c). The plasmon is given for light polarised across c, where the crystal conducts best. That polarisation's ε₁ first rises through zero at 0.48 eV, but with an ε₂ of 34 that is too damped to count as a plasmon. The lowest zero that is sharp, or has little loss, is the plasmon at 17.38 eV.", "Up to 8 eV, the mean ε₂ of the transitions between bands has local peaks of 44 at 0.8 eV and 29 at 3.5 eV. For light polarised across c, the ε₂ of the transitions between bands is already over 1 at 0.3 eV, the lowest energy that is looked at, so no onset is given. A clear window, in which it stays under 1 just above the plasmon, is looked for only where the plasmon lies under 5 eV.", "At 633 nm, depending on the polarisation, it reflects 49% across c and 42% along c, a contrast of 6 points by the unrounded values.", "The absorption of a small sphere of it in water has no strong, clear peak between 0.5 and 5 eV, but rises to 48 μm² per μm³ by 5 eV. The sphere's plasmon needs ε₁ near −3.5 and a small ε₂.", "From 1.22 eV to 1.88 eV, ε₁ is negative for one polarisation and positive for another, and that is the widest of several such stretches. But to count as hyperbolic it has to be larger in size than ε₂ in both, and no such range is 0.05 eV wide. Within that stretch it comes nearest at 1.48 eV, where ε is 15 + 19i across c and −11 + 24i along c.", "The remaining notes are on the crystal's structure and ground state.", "The crystal lies 34 meV per atom above another structure of this formula, one built by analogy with a form of IrAl₃, in space group P6_3/mmc."]}, "run_times": {"this_property": ["r²SCAN single point with independent-particle optics (16 atoms, 250 k-points, 148 bands, k·p interpolation between the k-points): 93 s on 4 vCPUs (AMD EPYC)."]}}